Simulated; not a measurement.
{"formula": "AlZr3N2", "space_group": "P6_3/mmc", "property": "optical response and colour of a metal", "method": {"name": "r²SCAN", "program": "dft", "known_error": "In our tests on 21 metals, its reflectance near 633 nm missed the measured one by 4 percentage points in the median, but by 19 to 28 in copper, TiN and AuAl₂, and in an earlier test by 38 in VN."}, "notes": ["The spectrum is that of independent particles, without local fields or spin–orbit coupling. The free electrons' damping isn't calculated, but taken as 0.1 eV. The transitions between bands are smeared by 0.1 eV, and their lifetimes, which would smooth peaks and dips, are left out.", "A reflectance is a flat surface's at normal incidence, and the colour is that of its mirror reflection in daylight. They and ε are means over polarisations. The film is free-standing and has that mean ε, and the sunlight is AM1.5G. The sphere is far smaller than the wavelength, and a value for a range is a mean over photon energy.", "The lowest plasmon is taken as the first energy at which ε₁ rises through zero with an ε₂ under 2, or under 5 if that zero is sharp. The strongest peak of energy loss can lie far higher. Over 8 eV ε₁ often grazes zero, so the plasmon can be many eV wide, and another zero could have counted. Its energy hasn't been tested against measurement."], "structure": {"cell": {"a": 3.227, "c": 19.819}, "sites": [["Al", "2b", 0, 0, 0.25], ["Zr", "2a", 0, 0, 0], ["Zr", "4f", "1/3", "2/3", 0.1336], ["N", "4f", "1/3", "2/3", 0.566]], "relaxed_in": "r²SCAN", "starting_structure": "a calculated one from the Open Quantum Materials Database"}, "values": {"unscreened_plasma_energy_of_free_electrons_eV": 2.73, "least_unscreened_plasma_energy_over_polarisations_eV": 2.56, "polarisation_of_plasmon_and_onset": "none, as they are those of the mean ε", "lowest_plasmon_eV": 15.08, "interband_onset_eV": null, "reflectance_percent": {"450 nm": 53, "550 nm": 63, "633 nm": 64, "650 nm": 64}, "permittivity_at_633_nm": {"ε1": -7.0, "ε2": 33}, "interband_ε2": {"0.5 eV": 45, "0.75 eV": 36, "1 eV": 24, "1.25 eV": 32, "1.5 eV": 32, "2 eV": 31, "3 eV": 12, "5 eV": 5.6}, "plasmonic_quality_−ε1/ε2_at_633_nm": 0.21, "colour_CIELAB": {"L*": 83, "a*": 1, "b*": 8, "C*": 8}, "sunlight_absorbed_by_an_opaque_piece_percent": 42, "daylight_through_a_10_nm_film_percent": 23, "width_of_hyperbolic_range_eV": 0.0, "absorption_of_a_small_sphere_in_water_um2_per_um3": {"400 to 700 nm": 17, "700 to 1350 nm": 3.6}, "mean_interband_ε2_from_800_to_2500_nm": 32}, "ground_state": {"method": "r²SCAN", "program": "dft", "energy_above_hull_meV_per_atom": 46, "magnetic_order": "none"}, "notes_on_the_results": {"notes": ["The free electrons' plasma energy is 2.73 eV (2.8 across c and 2.6 along c). The mean ε₁ first rises through zero at 0.42 eV, but with an ε₂ of 58 that is too damped to count as a plasmon. The lowest zero that is sharp, or has little loss, is the plasmon at 15.08 eV.", "Up to 8 eV, the mean ε₂ of the transitions between bands has local peaks of 35 at 1.8 eV and 9.3 at 6.5 eV. It is already over 1 at 0.3 eV, the lowest energy that is looked at, so no onset is given. A clear window, in which it stays under 1 just above the plasmon, is looked for only where the plasmon lies under 5 eV.", "At 633 nm, depending on the polarisation, it reflects 61% across c and 71% along c, a contrast of 9 points by the unrounded values.", "Between 0.5 and 5 eV, a small sphere of it in water absorbs with its most prominent peak at 4.47 eV, where its cross-section for each volume is 53 μm² per μm³ and ε is 0.36 + 6.0i for the polarisation that absorbs most. The sphere's plasmon needs ε₁ near −3.5 and a small ε₂.", "From 3.48 eV to 4.20 eV, ε₁ is negative for one polarisation and positive for another, and that is the widest of several such stretches. But to count as hyperbolic it has to be larger in size than ε₂ in both, and no such range is 0.05 eV wide. Within that stretch it comes nearest at 3.67 eV, where ε is −1.7 + 8.0i across c and 1.1 + 5.0i along c."]}, "run_times": {"this_property": ["r²SCAN single point with independent-particle optics (12 atoms, 588 k-points, 85 empty bands): 17 min on 4 vCPUs (AMD EPYC)."]}}